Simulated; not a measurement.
{"series": "A free film of a compound in the phase monoclinic (P2₁/c) with (011) faces, 4 layers of cations thick, at its crystal's own lattice, bare", "what_changes": "the compound", "about": "These values are gathered from the members' own records, and the series may have further members that aren't given here. A pair of members is compared in the methods that have both. The methods disagree on it if two put it in opposite orders, each by more than any stated margin, and it's otherwise too close to tell if one is within that margin. Signs are counted likewise. A percentage is null where the mean size is within the margin. Agreement between methods doesn't show that they're right.", "quantities": [{"quantity": "the mean surface energy of its two faces, in J/m²", "methods_and_checks": ["Single points, in VASP unless another code is named, on r²SCAN+rVV10 structures that the learned potential PET-MAD searched, at 0 K with static nuclei. One-shot HSE06 is HSE06's energy and levels on r²SCAN+rVV10's orbitals, without self-consistency. r²SCAN+rVV10's bare surface energies, as means over Wulff shapes, against 17 measured on oxides, nearly all by calorimetry on powders: 28% off on average (our mark is 25%), and 7 are too large in size; the changes between them are 79% off (mark 50%), and 37 of 49 go the right way. This missed our marks. The measurements disagree too: monoclinic ZrO2 has 3.45 J/m² by its heat of solution (Radha et al., 2009), and 1.93 by that of adsorbing water (Drazin and Castro, 2015). r²SCAN+rVV10's shifts of the outer atoms, against 18 from diffraction on TiO2, Al2O3, MgO and ZnO: 64% off on average (our mark is 40%), and 12 are too large in size; 16 of 18 have the right sign. This missed our marks. A search with twice the effort, from another seed, found a lower form, by over 0.02 J/m², in 0 of 40 bare films that keep their phase. The largest gain was 0.00 J/m², or 0% of their mean surface energy. The records give the forms so found, but a film with no such start may have missed as much."], "members": [{"member": "HfO2", "r²SCAN+rVV10": 1.907, "r²SCAN": 1.682, "PBEsol": 1.564, "LDA": 1.757, "one-shot HSE06": 1.541, "HSE06": 1.536}, {"member": "ZrO2", "r²SCAN+rVV10": 1.733, "r²SCAN": 1.527, "PBEsol": 1.426, "LDA": 1.622, "one-shot HSE06": 1.42, "HSE06": 1.42}, {"member": "Hf0.5Zr0.5O2", "r²SCAN+rVV10": 1.816, "r²SCAN": 1.6, "PBEsol": 1.492, "LDA": 1.686, "one-shot HSE06": 1.477, "HSE06": 1.474}], "agreement": {"margin": 0.02, "all methods": {"on_each_member's_sign": {"agree": 3, "disagree": 0}, "on_each_pair's_order": {"agree": 3, "disagree": 0}}, "r²SCAN against r²SCAN+rVV10": {"on_each_member's_sign": {"agree": 3, "disagree": 0}, "on_each_pair's_order": {"agree": 3, "disagree": 0}, "mean_difference": -0.216, "mean_absolute_difference_as_percent_of_the_mean_size": 11.9, "mean_absolute_difference_in_changes_between_members_as_percent_of_their_mean_size": 10.9}, "PBEsol against r²SCAN+rVV10": {"on_each_member's_sign": {"agree": 3, "disagree": 0}, "on_each_pair's_order": {"agree": 3, "disagree": 0}, "mean_difference": -0.325, "mean_absolute_difference_as_percent_of_the_mean_size": 17.9, "mean_absolute_difference_in_changes_between_members_as_percent_of_their_mean_size": 20.7}, "LDA against r²SCAN+rVV10": {"on_each_member's_sign": {"agree": 3, "disagree": 0}, "on_each_pair's_order": {"agree": 3, "disagree": 0}, "mean_difference": -0.13, "mean_absolute_difference_as_percent_of_the_mean_size": 7.2, "mean_absolute_difference_in_changes_between_members_as_percent_of_their_mean_size": 22.4}, "one-shot HSE06 against r²SCAN+rVV10": {"on_each_member's_sign": {"agree": 3, "disagree": 0}, "on_each_pair's_order": {"agree": 3, "disagree": 0}, "mean_difference": -0.339, "mean_absolute_difference_as_percent_of_the_mean_size": 18.7, "mean_absolute_difference_in_changes_between_members_as_percent_of_their_mean_size": 30.5}, "HSE06 against r²SCAN+rVV10": {"on_each_member's_sign": {"agree": 3, "disagree": 0}, "on_each_pair's_order": {"agree": 3, "disagree": 0}, "mean_difference": -0.342, "mean_absolute_difference_as_percent_of_the_mean_size": 18.8, "mean_absolute_difference_in_changes_between_members_as_percent_of_their_mean_size": 33.3}}}, {"quantity": "the film's energy over the compound's usual crystal, in meV per cation", "methods_and_checks": ["Single points, in VASP unless another code is named, on r²SCAN+rVV10 structures that the learned potential PET-MAD searched, at 0 K with static nuclei. One-shot HSE06 is HSE06's energy and levels on r²SCAN+rVV10's orbitals, without self-consistency. r²SCAN+rVV10's bare surface energies, as means over Wulff shapes, against 17 measured on oxides, nearly all by calorimetry on powders: 28% off on average (our mark is 25%), and 7 are too large in size; the changes between them are 79% off (mark 50%), and 37 of 49 go the right way. This missed our marks. The measurements disagree too: monoclinic ZrO2 has 3.45 J/m² by its heat of solution (Radha et al., 2009), and 1.93 by that of adsorbing water (Drazin and Castro, 2015). r²SCAN+rVV10's shifts of the outer atoms, against 18 from diffraction on TiO2, Al2O3, MgO and ZnO: 64% off on average (our mark is 40%), and 12 are too large in size; 16 of 18 have the right sign. This missed our marks. A search with twice the effort, from another seed, found a lower form, by over 0.02 J/m², in 0 of 40 bare films that keep their phase. The largest gain was 0.00 J/m², or 0% of their mean surface energy. The records give the forms so found, but a film with no such start may have missed as much."], "members": [{"member": "HfO2", "r²SCAN+rVV10": 1109.2, "r²SCAN": 978.3, "PBEsol": 909.9, "LDA": 1022.0, "one-shot HSE06": 896.4, "HSE06": 893.4}, {"member": "ZrO2", "r²SCAN+rVV10": 1025.8, "r²SCAN": 903.8, "PBEsol": 844.0, "LDA": 960.0, "one-shot HSE06": 840.3, "HSE06": 840.3}, {"member": "Hf0.5Zr0.5O2", "r²SCAN+rVV10": 1065.2, "r²SCAN": 938.7, "PBEsol": 875.1, "LDA": 989.2, "one-shot HSE06": 866.3, "HSE06": 864.9}], "agreement": {"margin": 3.0, "all methods": {"on_each_member's_sign": {"agree": 3, "disagree": 0}, "on_each_pair's_order": {"agree": 3, "disagree": 0}}, "r²SCAN against r²SCAN+rVV10": {"on_each_member's_sign": {"agree": 3, "disagree": 0}, "on_each_pair's_order": {"agree": 3, "disagree": 0}, "mean_difference": -126.0, "mean_absolute_difference_as_percent_of_the_mean_size": 11.9, "mean_absolute_difference_in_changes_between_members_as_percent_of_their_mean_size": 10.7}, "PBEsol against r²SCAN+rVV10": {"on_each_member's_sign": {"agree": 3, "disagree": 0}, "on_each_pair's_order": {"agree": 3, "disagree": 0}, "mean_difference": -190.0, "mean_absolute_difference_as_percent_of_the_mean_size": 17.8, "mean_absolute_difference_in_changes_between_members_as_percent_of_their_mean_size": 21.0}, "LDA against r²SCAN+rVV10": {"on_each_member's_sign": {"agree": 3, "disagree": 0}, "on_each_pair's_order": {"agree": 3, "disagree": 0}, "mean_difference": -76.3, "mean_absolute_difference_as_percent_of_the_mean_size": 7.2, "mean_absolute_difference_in_changes_between_members_as_percent_of_their_mean_size": 25.7}, "one-shot HSE06 against r²SCAN+rVV10": {"on_each_member's_sign": {"agree": 3, "disagree": 0}, "on_each_pair's_order": {"agree": 3, "disagree": 0}, "mean_difference": -199.0, "mean_absolute_difference_as_percent_of_the_mean_size": 18.7, "mean_absolute_difference_in_changes_between_members_as_percent_of_their_mean_size": 32.7}, "HSE06 against r²SCAN+rVV10": {"on_each_member's_sign": {"agree": 3, "disagree": 0}, "on_each_pair's_order": {"agree": 3, "disagree": 0}, "mean_difference": -201.0, "mean_absolute_difference_as_percent_of_the_mean_size": 18.8, "mean_absolute_difference_in_changes_between_members_as_percent_of_their_mean_size": 36.3}}}, {"quantity": "the film's gap, in eV", "methods_and_checks": ["Single points, in VASP unless another code is named, on r²SCAN+rVV10 structures that the learned potential PET-MAD searched, at 0 K with static nuclei. One-shot HSE06 is HSE06's energy and levels on r²SCAN+rVV10's orbitals, without self-consistency. The crystals' ionisation energies in HSE06, one-shot or self-consistent, against 9 from photoemission on oxides and GaN: 7% off on average (our mark is 10%), and 3 are too large in size; the changes between them are 71% off (mark 50%), and 24 of 27 go the right way. This missed our marks. A search with twice the effort, from another seed, found a lower form, by over 0.02 J/m², in 0 of 40 bare films that keep their phase. The largest gain was 0.00 J/m², or 0% of their mean surface energy. The records give the forms so found, but a film with no such start may have missed as much. One-shot gaps are wider than self-consistent ones by 10% in TiO2, 32% in CeO2, and within 5% of them in our other compounds that had both."], "members": [{"member": "HfO2", "r²SCAN+rVV10": 4.6, "one-shot HSE06": 5.58, "HSE06": 5.47}, {"member": "ZrO2", "r²SCAN+rVV10": 4.25, "one-shot HSE06": 5.44, "HSE06": 5.33}, {"member": "Hf0.5Zr0.5O2", "r²SCAN+rVV10": 4.3, "one-shot HSE06": 5.5, "HSE06": 5.38}], "agreement": {"margin": 0.05, "all methods": {"on_each_member's_sign": {"agree": 3, "disagree": 0}, "on_each_pair's_order": {"agree": 2, "disagree": 0, "too_close_to_tell": 1}}, "one-shot HSE06 against r²SCAN+rVV10": {"on_each_member's_sign": {"agree": 3, "disagree": 0}, "on_each_pair's_order": {"agree": 2, "disagree": 0, "too_close_to_tell": 1}, "mean_difference": 1.12, "mean_absolute_difference_as_percent_of_the_mean_size": 25.6, "mean_absolute_difference_in_changes_between_members_as_percent_of_their_mean_size": 62.9}, "HSE06 against r²SCAN+rVV10": {"on_each_member's_sign": {"agree": 3, "disagree": 0}, "on_each_pair's_order": {"agree": 2, "disagree": 0, "too_close_to_tell": 1}, "mean_difference": 1.01, "mean_absolute_difference_as_percent_of_the_mean_size": 23.0, "mean_absolute_difference_in_changes_between_members_as_percent_of_their_mean_size": 60.0}}}, {"quantity": "the crystal's ionisation energy through the film's faces, as their mean, in eV", "methods_and_checks": ["Single points, in VASP unless another code is named, on r²SCAN+rVV10 structures that the learned potential PET-MAD searched, at 0 K with static nuclei. One-shot HSE06 is HSE06's energy and levels on r²SCAN+rVV10's orbitals, without self-consistency. The crystals' ionisation energies in HSE06, one-shot or self-consistent, against 9 from photoemission on oxides and GaN: 7% off on average (our mark is 10%), and 3 are too large in size; the changes between them are 71% off (mark 50%), and 24 of 27 go the right way. This missed our marks. A search with twice the effort, from another seed, found a lower form, by over 0.02 J/m², in 0 of 40 bare films that keep their phase. The largest gain was 0.00 J/m², or 0% of their mean surface energy. The records give the forms so found, but a film with no such start may have missed as much. One-shot gaps are wider than self-consistent ones by 10% in TiO2, 32% in CeO2, and within 5% of them in our other compounds that had both."], "members": [{"member": "HfO2", "r²SCAN+rVV10": 6.39, "one-shot HSE06": 7.13, "HSE06": 7.06}, {"member": "ZrO2", "r²SCAN+rVV10": 6.32, "one-shot HSE06": 7.06, "HSE06": 6.98}, {"member": "Hf0.5Zr0.5O2", "r²SCAN+rVV10": 6.35, "one-shot HSE06": 7.08, "HSE06": 7.01}], "agreement": {"margin": 0.05, "all methods": {"on_each_member's_sign": {"agree": 3, "disagree": 0}, "on_each_pair's_order": {"agree": 1, "disagree": 0, "too_close_to_tell": 2}}, "one-shot HSE06 against r²SCAN+rVV10": {"on_each_member's_sign": {"agree": 3, "disagree": 0}, "on_each_pair's_order": {"agree": 1, "disagree": 0, "too_close_to_tell": 2}, "mean_difference": 0.737, "mean_absolute_difference_as_percent_of_the_mean_size": 11.6, "mean_absolute_difference_in_changes_between_members_as_percent_of_their_mean_size": null}, "HSE06 against r²SCAN+rVV10": {"on_each_member's_sign": {"agree": 3, "disagree": 0}, "on_each_pair's_order": {"agree": 1, "disagree": 0, "too_close_to_tell": 2}, "mean_difference": 0.663, "mean_absolute_difference_as_percent_of_the_mean_size": 10.4, "mean_absolute_difference_in_changes_between_members_as_percent_of_their_mean_size": null}}}, {"quantity": "the mean surface stress, in N/m", "methods_and_checks": ["Single points, in VASP unless another code is named, on r²SCAN+rVV10 structures that the learned potential PET-MAD searched, at 0 K with static nuclei. One-shot HSE06 is HSE06's energy and levels on r²SCAN+rVV10's orbitals, without self-consistency. It hasn't been checked against measurements. A search with twice the effort, from another seed, found a lower form, by over 0.02 J/m², in 0 of 40 bare films that keep their phase. The largest gain was 0.00 J/m², or 0% of their mean surface energy. The records give the forms so found, but a film with no such start may have missed as much."], "members": [{"member": "HfO2", "r²SCAN+rVV10": -0.39}, {"member": "ZrO2", "r²SCAN+rVV10": -0.09}, {"member": "Hf0.5Zr0.5O2", "r²SCAN+rVV10": -0.27}]}]}